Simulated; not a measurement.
{"formula": "HgZnTe2", "space_group": "P-4m2", "property": "point defect", "of": {"defect": "Te vacancy"}, "method": {"name": "DD-RSH-CAM supercell at one k-point, with the atoms held where r²SCAN+rVV10 left them after a search in PBEsol, and corrected for its size", "program": "VASP 6.6.1, with our DFT code for the band gap and the permittivities, and pydefect 0.10.1 for the correction", "known_error": "Seven anion vacancies' levels were 0.2 eV from measured ones on average."}, "notes": ["VASP then ran DD-RSH-CAM on six of the defect's structures and on the perfect cell, with the atoms held. Those are the states that were stable in r²SCAN or might become so, and the hybrid hasn't tested any other charge. The valence-band top is the perfect cell's highest level, moved by r²SCAN's step from its k-point to the true top, and the gap of 1.3 eV is DD-RSH-CAM's by our DFT code. These values leave out spin–orbit coupling, which narrows the ground state's gap by 0.25 eV. DD-RSH-CAM's share of exact exchange falls from 100% at short range to 10% at long range, which is the inverse of the crystal's electronic permittivity, and is half way between at 0.4 Å.", "Only the nearest neighbours are listed, so longer bonds may be left out.", "The remaining notes are on the crystal's structure and ground state.", "The ground state's two gaps alone don't show whether spin–orbit coupling has inverted the bands.", "Without spin–orbit coupling, a narrow gap in r²SCAN+rVV10 of a compound of Sb, Te, Hg or Tl can be too wide as well as too narrow.", "With spin–orbit coupling a gap in r²SCAN+rVV10 is usually too narrow, unless the bands are inverted, so it needn't be nearer the real one than the gap without."], "caution": "Some of these results are doubtful; see the notes after them.", "structure": {"cell": {"a": 4.439, "c": 6.341}, "sites": [["Hg", "1a", 0, 0, 0], ["Zn", "1c", 0.5, 0.5, 0.5], ["Te", "2g", 0, 0.5, 0.2717]], "relaxed_in": "r²SCAN+rVV10", "starting_structure": "a calculated one from the Materials Project"}, "values": {"host_band_gap_eV": 1.26, "stable_charges": null, "transition_levels": [{"charges": "+2/0", "above_valence_band_eV": null, "below_conduction_band_eV": null}]}, "ground_state": {"method": "r²SCAN+rVV10", "program": "our DFT code", "energy_above_hull_meV_per_atom": 11, "magnetic_order": "none"}, "notes_on_the_results": {"notes": ["Charges from +2 to −4 were calculated, in a supercell of 48 atoms whose images lie 11.8 Å apart. There, at one mean-value k-point, away from Γ, VASP relaxed 22 defect structures with PBEsol, and then, with r²SCAN+rVV10, the best at each charge that the defect held. A relaxation stops, often at its first step in the second functional, once it is predicted to gain under 4 meV more in the first or 8 meV in the second, and that gain is counted. One that runs out of steps may have up to 50 meV left. The size correction (after Kumagai and Oba) uses a static permittivity of 14.2 to 17.1 by axis. Across a direct gap of only 0.54 eV that permittivity may be too large, and so the correction too small.", "As the Fermi level rises through the gap, the defect's charge seems to go from +2 to 0. (+2/0) isn't settled: at a charge of +1, not every starting structure settled in the search for a distortion that traps its electron. Whatever that state's energy, the charges +2 and 0 cross 0.37 eV above the valence-band top and 0.89 eV below the conduction-band bottom. The charge of 0 may not be stable at all, since the state at a charge of +1 may lie lower. No negative state was found to be stable in the gap (though the crossing (0/−1) lies only 0.16 eV inside the conduction band).", "Counting from the valence-band top, the study from r²SCAN+rVV10's energies, in HSE06's gap of 1.0 eV, has (+2/0) unsettled at 0.17 eV.", "At a charge of +2, its 2 nearest Zn (at first 2.65 Å away) move about 0.65 Å outwards, and its 2 nearest Hg (at first 2.81 Å away) move about 0.6 Å outwards. At a charge of 0, one Hg atom nearby moves 2.7 Å, into the empty site, and then has 2 Zn at 2.92 Å.", "Not every starting structure settled in the search for a distortion that traps an electron at a charge of +2, so a lower state at a charge of +1 may have been missed.", "The remaining notes are on the crystal's structure and ground state.", "Another structure of this formula, one built by analogy in space group I-42d, lies 8 meV per atom below the crystal."]}, "run_times": {"this_property": ["Our DFT code, r²SCAN DFPT permittivity and Born charges with their ground state (4 atoms, 294 k-points, further k-points of its own for the field's response): 58 s on 4 vCPUs (AMD EPYC).", "Our DFT code, RPA@r²SCAN dielectric matrix at one q-point with its ground state (4 atoms, 4 k-points, 1,122 empty bands, 150 eV screening cutoff): 12 s on 16 vCPUs (Intel Xeon).", "Our DFT code, DD-RSH-CAM single point (4 atoms, 108 k-points): 34 s on 16 vCPUs (Intel Xeon).", "Our DFT code, r²SCAN single point, 2 runs (4 atoms): 7 s (72 k-points) and 8 s (294 k-points) on 4 vCPUs (AMD EPYC).", "Our DFT code, r²SCAN single point with band energies, 2 runs (4 atoms, 245 k-points): 7 s (bands at 3 k-points) and 15 s (bands at 100 k-points) on 4 vCPUs (AMD EPYC).", "Our DFT code, HSE06 single point (4 atoms, 108 k-points): 26 s on 16 vCPUs (Intel Xeon).", "Our DFT code, r²SCAN single point with band energies (4 atoms, 245 k-points, bands at 4 k-points): 8 s on 4 vCPUs (Intel Xeon).", "Our DFT code, r²SCAN DFPT Γ-point phonons, permittivity and Born charges with their ground state (4 atoms, 294 k-points, further k-points of its own for the field's response): 88 s on 16 vCPUs (Intel Xeon).", "pydefect, finite-size charge corrections, 31 runs: 1 to 4 s each on 4 vCPUs, summing to 66 s.", "Its runs, timed or not, include those on the perfect crystal, and the semilocal search for the defect's structures."]}}